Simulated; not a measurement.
{"formula": "NaSm2US6", "space_group": "R3", "property": "effective masses", "method": {"name": "r²SCAN+rVV10 without spin–orbit coupling or phonons, as the bare bands' conductivity masses, averaged over each edge's carriers at 300 K", "program": "Our DFT code and BoltzTraP2 26.3.1"}, "notes": ["A carrier's mass is the harmonic mean over directions.", "The distance to the next band is the least at one k-point, among the states within 0.1 eV of the edge.", "Real 4f levels, which are left out, can lie within the gap, and then take the place of a band edge.", "The moments are held in their order, which a real crystal may have lost at 300 K. Another order, even of nearly the same energy, can halve or double a heavy mass.", "Values are capped at 50 mₑ. A heavier mass is only rough, and the interpolation's noise can make it far too light.", "In reality an actinide's 5f bands are much changed by spin–orbit coupling and by correlation, which are left out, so the figures for any edge that is made of them are only a rough guide.", "The remaining notes are on the crystal's structure and ground state.", "Sm is calculated as trivalent, with its 4f electrons held in the core, so their moment and levels are left out. Its PAW file is pslibrary's, regenerated with an added f projector that was set by agreement with VASP.", "Sm's empty 4f level may really lie below the conduction band, and narrow the gap.", "A partly filled 5f shell has several states in r²SCAN, and a calculation can end in one that is up to 0.1 eV per atom above the lowest, with another gap and another ranking of the magnetic orders.", "The ground state's moments on uranium are the spins alone, without the orbital moments that spin–orbit coupling brings. The real moments on uranium, and their order, may be quite different, or they may vanish.", "r²SCAN puts the filled 5f levels of uranium too high and the empty ones too low, so the real gap may be much wider than r²SCAN's.", "With spin–orbit coupling a gap in r²SCAN+rVV10 is usually too narrow, so it needn't be nearer the real one than the gap without.", "The ground state's values with spin–orbit coupling are our DFT code's without it, plus the changes that VASP finds in r²SCAN, since our DFT code can't add it with our PAW files that hold 4f electrons in the core.", "r²SCAN+rVV10 can choose the wrong magnetic order, or give one to a crystal that really has none."], "caution": "Some of these results are doubtful; see the notes after them.", "structure": {"cell": {"a": 6.969, "c": 18.455}, "sites": [["Na", "3a", 0, 0, 0], ["Sm", "3a", 0, 0, 0.2052], ["Sm", "3a", 0, 0, 0.717], ["U", "3a", 0, 0, 0.5156], ["S", "9b", 0.0046, 0.3688, 0.7748], ["S", "9b", 0.0502, 0.6764, 0.2731]], "relaxed_in": "r²SCAN+rVV10", "starting_structure": "a calculated one from the Alexandria database"}, "values": {"electron_mass_mₑ": 14, "electron_masses_by_direction_mₑ": {"in the ab plane": 10, "along c": "over 50"}, "electron_density_of_states_mass_mₑ": 16, "effective_density_of_conduction_states_at_300_K_per_cm3": 1.7e+21, "distance_to_the_next_conduction_band_of_its_spin_eV": 0.03, "hole_mass_mₑ": "over 50", "hole_masses_by_direction_mₑ": {"in the ab plane": "over 50", "along c": "over 50"}, "hole_density_of_states_mass_mₑ": 28, "effective_density_of_valence_states_at_300_K_per_cm3": 3.7e+21, "distance_to_the_next_valence_band_of_its_spin_eV": 0.63}, "ground_state": {"method": "r²SCAN+rVV10", "program": "our DFT code", "energy_above_hull_meV_per_atom": 78, "magnetic_order_without_4f_moments": "antiferromagnetic", "kind_of_order_is_decided_in_this_method": false}, "notes_on_the_results": {"notes": ["Electrons: 10.1 mₑ in the ab plane and 97 along c, with a harmonic mean of 14.4. Their density-of-states mass, with all bands and valleys, is 16.4 mₑ. At the edge's own wavevector, the next band of its spin lies 0.06 eV higher. Among the states within 0.1 eV of the edge, that vertical distance falls to about 0.03 eV.", "Holes: 6400 mₑ in the ab plane and 5500 along c, with a harmonic mean of 6100. Their density-of-states mass, with all bands and valleys, is 27.7 mₑ. At the edge's own wavevector, the next band of its spin lies 0.71 eV lower. Among the states within 0.1 eV of the edge, that vertical distance falls to about 0.63 eV.", "The gap of these bands, 1.45 eV, is well under HSE06's, 2.86, so their edges may be other states than the real ones, or have other shapes.", "The magnetic cell is twice as large as the crystal's primitive cell. That folds the bands, so the next band can be the same one, brought from another wavevector.", "The remaining notes are on the crystal's structure and ground state.", "The magnetic order is undecided, since the lowest states are too close to rank with confidence.", "The gap depends on the order: in r²SCAN+rVV10 and on the same k-points, another state, with a net moment of 1.0 μB per formula unit, has a gap that is 0.05 eV narrower.", "The ground state's band edges weren't searched for again with spin–orbit coupling, so its gap with that may be too wide."], "on_the_method": {"known_error": "We have no test on magnets or on bands as narrow as its electrons' and holes', whose masses depend strongly on the functional, and whose real carriers often hop as small polarons."}}, "run_times": {"this_property": ["Our DFT code, r²SCAN+rVV10 single point with band energies, 5 runs (20 atoms, 81 k-points, spin-polarised): from 19 s (bands at 20 k-points) to 5.7 min (bands at 320 k-points) on 16 vCPUs, summing to 14 min.", "BoltzTraP2, band interpolation and Boltzmann transport (20 atoms, 20 bands, 130 irreducible k-points): 6 s on 4 vCPUs (AMD EPYC).", "Together these used 3.6 vCPU-hours."]}}